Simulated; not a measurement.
{"reaction": "Hf(MeCp)Et3 → Hf(MeCp)Et2 + Et", "what": "Loss of Et from triethyl(methylcyclopentadienyl)hafnium as a radical, in the gas", "ligands": {"MeCp": "methylcyclopentadienyl", "Et": "ethyl"}, "about": "Each species is calculated as one uncharged molecule in vacuum, in its lowest form found, whatever its form in a real solid, liquid or vapour. Molecules are chosen to fill series, and some have never been made.", "series": ["Loss of Et from M(MeCp)Et3 as a radical, in the gas", "Loss of X from Hf(MeCp)X3 as a radical, in the gas", "Loss of Et from HfEt3Z as a radical, in the gas"], "method": {"program": "The DFT code, in Gaussian basis sets, with all electrons and scalar relativity (X2C).", "structures": "Shapes, conformers and spins were searched with the learned potential OrbMol-v2. The lowest few of each spin were then relaxed in PBE0-D3(BJ), which also gave the harmonic vibrations. That used x2c-TZVPPall on C and H, and the energies' basis on other atoms.", "energies": "Single points on those structures, each with a search for lower electronic states, in x2c-TZVPPall (quadruple zeta from K on) with added diffuse functions, and with no counterpoise correction. Open shells are unrestricted, and so is a singlet where that lowers it. Each species has the spin that is lowest in ωB97M-V, which is the main method. ωB97M(2) is a double hybrid. Its second-order term can fail badly for a partly filled d shell, above all in the first row.", "CCSD(T)": "On restricted Hartree–Fock orbitals, in x2c-TZVPPall, plus MP2's change on going to x2c-QZVPPall with added diffuse functions. Hf to Hg instead have cc-pwCVTZ-PP and cc-pwCVQZ-PP, with core potentials. The valence is correlated, with any shells just under it, and the rest is frozen. It isn't extrapolated to a complete basis.", "thermal_terms": "An ideal gas at 1 bar, of rigid rotors with PBE0-D3(BJ)'s unscaled harmonic vibrations. The entropy of modes under about 100 cm⁻¹ is damped by Grimme's formula. Only one conformer counts, so entropies and free energies of floppy molecules are rough. All the methods share these terms, and the spin–orbit shift.", "charges_and_bond_orders": "Intrinsic charges and spin populations come from the DFT code's own form of intrinsic atomic orbitals, and bond orders are Wiberg–Mayer indices in similar orbitals.", "spin_orbit_coupling": "Its shift is that of self-consistent two-component PBE0, in a triple-zeta basis with spin–orbit core potentials on heavy atoms. A light degenerate radical has its first-order lowering instead, and a free F, Cl or Br atom has its hydride's shift plus that lowering (an atom's from the DFT code's built-in PBE atom)."}, "check_against_measurements": "This reaction counts as unchecked, as the check had too few cases like it. On 30 measured transition metals' bond enthalpies (nearly all to F, Cl or methyl, and none of them to Zr or Hf), ωB97M-V is off by a mean of 18 kJ/mol (4.8%), and passes the marks that were set beforehand.", "check_of_the_search": "Of 139 random reactions that were searched again, with 2.5 times the effort and other random starts, 0 of 263 species and 2 of 32 saddles came out over 4 kJ/mol lower. The largest fall in a barrier was 41 kJ/mol (13%). The reaction enthalpies moved by a mean of 0.1 kJ/mol (0.04%). That leaves out 1 whose repeat hadn't ended.", "products_less_reactants": {"enthalpy_at_298_K_kJ_per_mol": {"ωB97M-V": 310.0, "PBE0-D3(BJ)": 291.4, "r²SCAN-D4": 276.5, "ωB97M(2)": 308.0, "CCSD(T)": 305.1}, "agreement": "The 5 values agree on its sign. They span 33 kJ/mol, or 11% of ωB97M-V's.", "its_parts_kJ_per_mol": {"ωB97M-V electronic energy": 322.1, "spin–orbit shift": 0.2, "PBE0-D3(BJ) zero-point energy": -13.9, "heating to 298 K": 1.7}, "PBE0-D3(BJ)_entropy_at_298_K_J_per_mol_K": 187, "ωB97M-V_Gibbs_energy_at_1_bar_kJ_per_mol": {"298 K": 254, "500 K": 215, "700 K": 175}, "D3(BJ)_dispersion's_part_of_PBE0's_value_kJ_per_mol": 19.1}, "the_broken_bond_in_PBE0-D3(BJ)": {"ligand": "Et", "distances_Å": {"Hf–C": 2.223}, "bond_order": 0.81, "relaxed_force_constant_N_per_m": 174, "ligand's_intrinsic_charge_e": -0.39, "ligand's_Bader_charge_e": -0.57, "electronic_energy_to_part_the_unrelaxed_fragments_kJ_per_mol": 359, "their_relaxation_afterwards_kJ_per_mol": {"the rest": -15, "the ligand": -40}}, "ceilings_on_the_rate": {"method": "A rough ceiling, as no path was searched: the equilibrium constant, times the rate at which the two products would rejoin if every collision of hard spheres 5 Å across did so, and at most kT/h. A barrier to rejoining, a change of spin or the need to line up makes the real rate lower, perhaps by powers of ten. It's the forward rate alone, in the high-pressure limit, so a small molecule at a reactor's pressure can be far slower, and a surface far faster. The rates aren't checked against measurements, and an error of 10 kJ/mol changes one 8-fold at 300 °C. The methods share their entropies, whose error can be tenfold too, and isn't in the spread.", "200 °C": {"log10_of_the_rate_per_s": {"ωB97M-V": -14.4, "PBE0-D3(BJ)": -12.4, "r²SCAN-D4": -10.7, "ωB97M(2)": -14.2, "CCSD(T)": -13.9}, "spread_across_methods_in_powers_of_ten": 3.7, "in_ωB97M-V": {"set_by": "the products' parting", "ΔH_kJ_per_mol": 309, "log10_of_the_prefactor_of_exp(−ΔH/RT)_per_s": 19.7}}, "300 °C": {"log10_of_the_rate_per_s": {"ωB97M-V": -8.4, "PBE0-D3(BJ)": -6.7, "r²SCAN-D4": -5.4, "ωB97M(2)": -8.2, "CCSD(T)": -8.0}, "spread_across_methods_in_powers_of_ten": 3.1, "in_ωB97M-V": {"set_by": "the products' parting", "ΔH_kJ_per_mol": 308, "log10_of_the_prefactor_of_exp(−ΔH/RT)_per_s": 19.7}}, "400 °C": {"log10_of_the_rate_per_s": {"ωB97M-V": -4.2, "PBE0-D3(BJ)": -2.8, "r²SCAN-D4": -1.6, "ωB97M(2)": -4.1, "CCSD(T)": -3.8}, "spread_across_methods_in_powers_of_ten": 2.6, "in_ωB97M-V": {"set_by": "the products' parting", "ΔH_kJ_per_mol": 307, "log10_of_the_prefactor_of_exp(−ΔH/RT)_per_s": 19.6}}}, "species": [{"species": "Hf(MeCp)Et3", "name": "triethyl(methylcyclopentadienyl)hafnium", "formula": "C12H22Hf", "spin": "singlet", "starts_relaxed": {"by the learned potential": 32, "by DFT, until clearly higher": 2}, "in_PBE0-D3(BJ)": {"bonds_to_the_centre": [{"ligand": "MeCp", "count": 1, "binds": "by 5 of its 5 possible donor atoms", "distances_Å": {"Hf–C": [2.494, 2.495, 2.497, 2.497, 2.511]}, "sum_of_those_bonds'_orders": 1.2, "ligand's_intrinsic_charge_e": -0.28}, {"ligand": "Et", "count": 3, "distances_Å": {"Hf–C": 2.223}, "bond_order": 0.81, "relaxed_force_constant_N_per_m": 174, "ligand's_intrinsic_charge_e": -0.39}], "angles_degrees": {"C–Hf–C": [104, 106], "C–Hf–MeCp": [113, 114]}, "centre's_charge_e": {"intrinsic": 1.43, "Bader": 2.24}, "dipole_moment_D": 1.31, "highest_filled_level_eV": -6.51, "orbital_gap_eV": 5.88, "zero_point_energy_kJ_per_mol": 791.6, "entropy_at_298_K_J_per_mol_K": 588, "strongest_harmonic_infrared_bands_[cm⁻¹,km/mol]": [[820, 114], [3017, 178], [3049, 58], [3074, 100], [3090, 112]], "atoms_Å": "Hf 0.000 0.000 0.000; C -1.252 0.455 -2.113; C -1.968 -0.569 -1.453; C -2.147 -1.971 -1.929; C -2.484 -0.018 -0.258; C -2.095 1.339 -0.188; C -1.334 1.632 -1.335; H -0.725 0.345 -3.049; H -3.057 -2.059 -2.529; H -1.311 -2.290 -2.551; H -2.237 -2.667 -1.094; H -3.067 -0.552 0.476; H -2.318 2.024 0.616; H -0.873 2.580 -1.564; C -0.965 -0.958 2.888; C -0.346 -1.503 1.601; H -0.966 -1.689 3.703; H -0.430 -0.078 3.256; H -2.003 -0.652 2.734; H 0.676 -1.865 1.812; H -0.896 -2.387 1.258; C 2.373 0.169 -2.134; C 1.571 -0.849 -1.324; H 3.230 -0.275 -2.649; H 1.756 0.648 -2.899; H 2.767 0.972 -1.504; H 2.241 -1.352 -0.605; H 1.203 -1.649 -1.977; C 2.246 1.133 1.750; C 1.008 1.687 1.035; H 2.941 0.650 1.056; H 1.982 0.385 2.505; H 2.818 1.909 2.269; H 0.345 2.181 1.755; H 1.303 2.467 0.322"}}, {"species": "Hf(MeCp)Et2", "name": "diethyl(methylcyclopentadienyl)hafnium", "formula": "C10H17Hf", "spin": "doublet", "⟨S²⟩_in_ωB97M-V": 0.752, "starts_relaxed": {"by the learned potential": 32, "by DFT, until clearly higher": 3}, "in_PBE0-D3(BJ)": {"bonds_to_the_centre": [{"ligand": "MeCp", "count": 1, "binds": "by 5 of its 5 possible donor atoms", "distances_Å": {"Hf–C": [2.438, 2.45, 2.475, 2.483, 2.517]}, "sum_of_those_bonds'_orders": 1.32, "ligand's_intrinsic_charge_e": -0.31}, {"ligand": "Et", "count": 2, "distances_Å": {"Hf–C": 2.204}, "bond_order": 0.79, "relaxed_force_constant_N_per_m": 192, "ligand's_intrinsic_charge_e": -0.33}], "angles_degrees": {"C–Hf–C": [111], "C–Hf–MeCp": [117, 121]}, "centre's_charge_e": {"intrinsic": 1.03, "Bader": 1.77}, "centre's_intrinsic_spin_population": 0.93, "dipole_moment_D": 0.58, "highest_filled_level_eV": -4.06, "orbital_gap_eV": 3.03, "zero_point_energy_kJ_per_mol": 621.9, "entropy_at_298_K_J_per_mol_K": 519, "strongest_harmonic_infrared_bands_[cm⁻¹,km/mol]": [[802, 67], [2669, 52], [3020, 73], [3076, 51], [3100, 29]], "atoms_Å": "Hf 0.000 0.000 0.000; C 1.602 1.827 0.469; C 2.362 0.844 -0.209; C 3.510 0.078 0.355; C 1.834 0.724 -1.510; C 0.754 1.632 -1.647; C 0.626 2.330 -0.427; H 1.775 2.161 1.481; H 3.594 -0.910 -0.098; H 3.408 -0.049 1.434; H 4.451 0.605 0.171; H 2.180 0.035 -2.264; H 0.154 1.778 -2.531; H -0.112 3.085 -0.206; C -2.314 -0.724 1.009; C -2.147 0.487 0.093; H -1.342 -1.096 1.453; H -2.729 -1.590 0.494; H -2.901 -0.536 1.909; H -2.357 1.422 0.619; H -2.784 0.438 -0.787; C 1.263 -2.634 -1.742; C 0.300 -2.063 -0.716; H 1.053 -2.237 -2.738; H 1.222 -3.726 -1.816; H 2.298 -2.371 -1.509; H -0.727 -2.404 -0.933; H 0.520 -2.498 0.287"}}, {"species": "Et", "name": "ethyl radical", "formula": "C2H5", "smiles": "[CH2]C", "spin": "doublet", "⟨S²⟩_in_ωB97M-V": 0.753}], "run_times": ["search over shapes, conformers and spins, with the learned potential OrbMol-v2, 3 runs (7 to 35 atoms): 14 to 430 s each on 4 vCPUs (AMD EPYC, Intel Xeon).", "PBE0-D3(BJ) relaxations and vibrations, in the DFT code, 2 runs (28 to 35 atoms): 937 to 1,515 s each on 16 vCPUs (AMD EPYC).", "single points in four functionals, with PBE0's charges and bond orders, in the DFT code, 2 runs (28 to 35 atoms): 274 to 457 s each on 16 vCPUs (AMD EPYC).", "PBE0-D3(BJ) relaxations and vibrations, in the DFT code (7 atoms): 20 s on 4 vCPUs (AMD EPYC).", "single points in four functionals, with PBE0's charges and bond orders, in the DFT code (7 atoms): 19 s on 4 vCPUs (AMD EPYC).", "PBE0 single points without and with spin–orbit coupling, in the DFT code (35 atoms): 39 s on 16 vCPUs (AMD EPYC).", "CCSD(T) in a triple-zeta basis, and MP2 in a quadruple-zeta one, in the DFT code (35 atoms): 89 s on one H100.", "PBE0 single points without and with spin–orbit coupling, in the DFT code (28 atoms): 223 s on 8 vCPUs (AMD EPYC).", "CCSD(T) in a triple-zeta basis, and MP2 in a quadruple-zeta one, in the DFT code (28 atoms): 156 s on one H200.", "PBE0 single points without and with spin–orbit coupling, in the DFT code (7 atoms): 6 s on 4 vCPUs (AMD EPYC).", "CCSD(T) in a triple-zeta basis, and MP2 in a quadruple-zeta one, in the DFT code (7 atoms): 9 s on 4 vCPUs (AMD EPYC).", "PBE0-D3(BJ) single points of the two unrelaxed fragments, in the DFT code (28 atoms): 45 s on 8 vCPUs (AMD EPYC)."]}